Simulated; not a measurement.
{"formula": "ScFeGe3", "space_group": "Pbcm", "property": "relaxed structure and formation energy", "method": {"name": "r²SCAN", "program": "dft", "known_error": "On magnetic metals in our tests, it missed measured formation enthalpies by 0.08 eV per atom and volumes by 2% on average. Its competing phases and elements may have used any of our builds. Put on one zero, their energies agreed within 0.13 meV per atom in nine of ten, but about one magnetic run in fifty ended in another state."}, "notes": ["A learned potential took the relaxation's first steps, and DFT finished it. No distortion of lower symmetry was looked for, except any that an order of spins or orbitals brings, so the crystal may be unstable against one.", "The hull is built from a list of measured and predicted phases of these elements, in the same method. Most of those were relaxed by a learned potential and then loosely by DFT, which in a few left the potential's cell as it was.", "In our tests the cohesive energies of 22 transition metals missed by 0.4 eV per atom on average, and a compound carries its elements' errors in proportion.", "The states at the Fermi level are averaged over about 0.1 eV.", "A label such as Ge1 counts that element's sites, in the structure's order.", "The formation energy is relative to hcp Sc (ferromagnetic in r²SCAN, unlike the real metal; the moments lower that metal by about 40 meV per Sc atom), ferromagnetic bcc Fe and diamond Ge.", "Our list of phases has no other structure of this formula, so none was compared.", "r²SCAN puts the magnetic metals Cr, Fe and Co too low in energy beside many of their compounds, so one that has been made can seem unstable, most of all where that element is among its competing phases. In our tests, the formation energies of CoSb, Co₂P, Zr₂Co, HfCo₂, FeGe, FeSi and Cr₃Si lay about 0.1 to 0.2 eV per atom above measured ones, but those of Pt's alloys with Cr or Fe (CrPt₃, FePt, FePt₃ and Fe₃Pt) lay about as far below.", "A non-collinear magnetic order, of which none was calculated, may be lower.", "r²SCAN can give a metal moments that are too large, or that the real one lacks, and can choose the wrong order."], "caution": "Some of these results are doubtful; see the notes after them.", "values": {"formation_energy_eV_per_atom": -0.268, "energy_above_hull_meV_per_atom": 121, "cohesive_energy_eV_per_atom": 4.33, "band_gap_eV": 0.0, "states_at_fermi_level_per_eV_per_atom": 0.45, "unenhanced_sommerfeld_coefficient_mJ_per_K2_per_mol_of_atoms": 1.06, "density_g_per_cm3": 6.31, "volume_Å3_per_atom": 16.78, "magnetic_order": "antiferromagnetic", "kind_of_order_is_decided_in_this_method": true, "net_moment_μB_per_formula_unit": 0.0, "dimensions_of_bonding": 3, "is_polar": false, "nearest_neighbours_Å": {"Fe–Ge": 2.47, "Ge–Ge": 2.62, "Sc–Ge": 2.84}, "neighbours": {"Sc": "9 Ge at 2.84 to 2.92 Å and 2 Fe at 3.12 Å", "Fe": "6 Ge (2 at 2.47 and 4 at 2.48 Å), 2 Fe at 2.67 Å and 2 Sc at 3.12 Å", "Ge1": "4 Ge (2 at 2.67 and 2 at 2.70 Å) and 4 Sc (2 at 2.90 and 2 at 2.92 Å)", "Ge2": "2 Fe at 2.47 Å, 1 Ge at 2.62 Å and 4 Sc (2 at 2.84, 1 at 2.85 and 1 at 2.89 Å)", "Ge3": "4 Fe at 2.48 Å, 3 Ge (1 at 2.62 and 2 at 2.95 Å) and 1 Sc at 2.85 Å"}, "shortest_distances_of_other_pairs_Å": {"Sc–Sc": 3.74}, "lowest_mixture_of_other_formulas": [{"formula": "ScFe6Ge6", "space_group": "P6/mmm", "share_of_atoms": 0.433, "formation_energy_eV_per_atom": -0.21, "structure_is_from": "the Materials Project"}, {"formula": "ScGe", "space_group": "Cmcm", "share_of_atoms": 0.333, "formation_energy_eV_per_atom": -0.895, "structure_is_from": "the Materials Project"}, {"formula": "Ge", "share_of_atoms": 0.233}], "energy_above_that_mixture_meV_per_atom": 121}, "structure": {"cell": {"a": 11.65, "b": 5.398, "c": 5.338}, "sites": [["Sc", "4d", 0.1893, 0.0067, 0.25], ["Fe", "4c", 0.4037, 0.25, 0], ["Ge", "4c", 0.9998, 0.25, 0], ["Ge", "4d", 0.2727, 0.5106, 0.25], ["Ge", "4d", 0.4254, 0.8659, 0.25]], "relaxed_in": "r²SCAN", "before_relaxation": {"source": "a calculated one from the Alexandria database", "space_group": "Pbcm", "cell": {"a": 11.161, "b": 5.489, "c": 5.415}, "sites": [["Sc", "4d", 0.1953, 0.0167, 0.25], ["Fe", "4c", 0.3925, 0.25, 0], ["Ge", "4c", 0.9953, 0.25, 0], ["Ge", "4d", 0.2769, 0.5246, 0.25], ["Ge", "4d", 0.4422, 0.899, 0.25]]}}, "notes_on_the_results": {"notes": ["In its magnetic order, a distortion strains the crystal by up to 0.3% and shifts atoms by up to 0.05 Å, which is averaged out in the structure that is given."]}, "run_times": {"relaxation_and_ground_state": ["The learned potential PET-OMat, first guess at the structure, which DFT may not use (20 atoms): 11 s on 4 vCPUs (Intel Xeon).", "r²SCAN single point, 2 runs (20 atoms): 23 s (100 k-points, light settings) and 27 s (24 k-points, spin-polarised) on 4 vCPUs (Intel Xeon).", "r²SCAN single point, 30 runs (spin-polarised): from 7 s (20 atoms, 120 k-points, light settings) to 2.9 min (40 atoms, 160 k-points) on 16 vCPUs, summing to 22 min.", "r²SCAN relaxation, 5 runs: from 36 s (20 atoms, 144 k-points, 9 steps) to 3.5 min (40 atoms, 64 k-points, spin-polarised, 9 steps) on 16 vCPUs (Intel Xeon), summing to 10 min.", "r²SCAN single point with band energies (40 atoms, 160 k-points, bands at 113 k-points, spin-polarised): 1.9 min on 16 vCPUs (AMD EPYC).", "Together these used 9.1 vCPU-hours."]}}